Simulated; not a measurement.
{"series": "Selective deposition: a molecule's loss from a layer of CF₃COOH [trifluoroacetic acid] on amorphous SiO₂ with 4.1 OH per nm², by each co-reactant", "what_changes": "the co-reactant", "about": "These values are gathered from the members' own records, and the series may have further members that aren't given here. A pair of members is compared in the methods that have both. The methods disagree on it if two put it in opposite orders, each by more than any stated margin, and it's otherwise too close to tell if one is within that margin. Signs are counted likewise. A percentage is null where the mean size is within the margin. Agreement between methods doesn't show that they're right.", "quantities": [{"quantity": "the energy of the fastest reaction's top, from the reactants, in eV", "methods_and_checks": ["Each member is the first loss from one small, full layer, of a molecule from its better-held half (or of the nearest pairs, for a disulfide). A molecule's going back as it came is left out of the losses by heat. Which sorts were searched depends on what lies near those molecules, such as a proton of the face's, so a difference between members may be their packings' doing. A lower path, or another reaction altogether, may exist. Plane-wave PAW DFT on slabs in the DFT code. Learned potentials proposed the structures, r²SCAN+rVV10 converged them, and any other method is a single point on those. Energies have no zero-point terms. The fastest of the searched reactions is taken for each member, by transition-state theory at 250 °C and 10 Pa, so its sort can change along the series. No rate can exceed the gas's collisions with a site. A star marks what is bound to the surface, and an amorphous face is one small patch, whose sites may not be typical. A product can fall back until its by-product leaves, or until a further step uses it up, which is assumed to take a second. An H atom that splits off an arriving molecule on a metal is assumed not to return. This method's transition states missed our check against measurements: r²SCAN+rVV10 put 18 of 19, mostly of small molecules on silicon and metals, lower against the gas than experiments do, and was off by 0.38 eV on average (76% of their mean size, or 3.7 decades in a rate at 250 °C), and rev-vdW-DF2 by 0.30 eV (59%). A second check judged r²SCAN+rVV10's mean errors by pass marks that we fixed beforehand. Its measurements are mostly of small molecules, and its desorptions mostly of weakly bound ones, near 200 K. The 55 free-energy barriers to desorption from metals were 22% off, mostly too high, which passes, but is no better than guessing one value for all (rev-vdW-DF2 was 30% off, mostly too low, and misses). Without Au and Ag r²SCAN+rVV10's error is 32%, which would miss. The 31 on bare oxides and graphite were 18% off, which passes (rev-vdW-DF2 was 29% off, and misses). The 20 prefactors of desorption were 1.5 decades off, mostly too high, which only just passes, but is no better than guessing one value for all. The 16 free-energy barriers to a first reaction on metals were 26% off, mostly too low, which misses (rev-vdW-DF2 was 26% off, mostly too low, and misses). The 14 free-energy barriers to a layer's decomposition on metals were 51% off, mostly too high, which misses, and is no better than guessing one value for all (rev-vdW-DF2 was 50% off, and misses). The worst was four times too high, in a perfect layer that left its fragments no free site, and 3 more layers gave no value. The 10 chances that a precursor reacts at a collision were 4.2 decades off, too high in 8, which misses, and is no better than guessing one value for all (rev-vdW-DF2 was 4.0 decades off, too high in 8, and misses). About half of those references are our estimates from the dose that saturates a face, whereas the calculation is for its best site. The 12 chances that H₂ or CH₄ reacts at a collision with a metal were 1.6 decades off, too high in 12, which passes (rev-vdW-DF2 was 1.0 decades off, too high in 10, and passes). The 43 full layers' densities were 27% off, which misses. On metals the outcome was right for 42 of 43 molecules that react on heating, and 18 of 27 that leave whole, which misses. Another 5 of its slowest cases hadn't ended. No rate was checked for a precursor of Mo, Ru or Hf, on a native oxide, or for any precursor on a layer. These are calculated steps on ideal slabs, and no forecast of whether or where a film grows, even where the methods agree. A rule that we built on such steps called 22 of 50 published cases of selective deposition rightly (44%), where always saying “no selectivity” gets 25."], "members": [{"member": "H₂ [hydrogen]", "note": "C₂F₃O₂* + H₂ → CF₃COOH + H*. The layer is crowded, in that its weakest molecule gains 0.3 eV less than a lone one in r²SCAN+rVV10. Any one molecule's loss can relieve that, so a fast loss may only thin the layer.", "r²SCAN+rVV10": 1.77, "rev-vdW-DF2": 1.7, "optB88-vdW": 1.8, "HSE06-D3(BJ)": 1.76, "ωB97M-V": 1.98}, {"member": "H₂O [water]", "note": "C₂F₃O₂* + H₂O → CF₃COOH + OH*. Its top has no imaginary vibration among the atoms that were moved, so it's very flat, or needs more of the face to move. Where a top has no imaginary vibration, its softest one is taken as the reaction's. The layer is crowded, in that its weakest molecule gains 0.3 eV less than a lone one in r²SCAN+rVV10. Any one molecule's loss can relieve that, so a fast loss may only thin the layer.", "r²SCAN+rVV10": 0.14, "rev-vdW-DF2": 0.18, "optB88-vdW": 0.16, "HSE06-D3(BJ)": 0.25, "ωB97M-V": 0.28}], "agreement": {"margin": 0.03, "all methods": {"on_each_member's_sign": {"agree": 2, "disagree": 0}, "on_each_pair's_order": {"agree": 1, "disagree": 0}}, "rev-vdW-DF2 against r²SCAN+rVV10": {"on_each_member's_sign": {"agree": 2, "disagree": 0}, "on_each_pair's_order": {"agree": 1, "disagree": 0}, "mean_difference": -0.015, "mean_absolute_difference_as_percent_of_the_mean_size": 5.8, "mean_absolute_difference_in_changes_between_members_as_percent_of_their_mean_size": 6.7}, "optB88-vdW against r²SCAN+rVV10": {"on_each_member's_sign": {"agree": 2, "disagree": 0}, "on_each_pair's_order": {"agree": 1, "disagree": 0}, "mean_difference": 0.025, "mean_absolute_difference_as_percent_of_the_mean_size": 2.6, "mean_absolute_difference_in_changes_between_members_as_percent_of_their_mean_size": 0.6}, "HSE06-D3(BJ) against r²SCAN+rVV10": {"on_each_member's_sign": {"agree": 2, "disagree": 0}, "on_each_pair's_order": {"agree": 1, "disagree": 0}, "mean_difference": 0.05, "mean_absolute_difference_as_percent_of_the_mean_size": 6.3, "mean_absolute_difference_in_changes_between_members_as_percent_of_their_mean_size": 7.4}, "ωB97M-V against r²SCAN+rVV10": {"on_each_member's_sign": {"agree": 2, "disagree": 0}, "on_each_pair's_order": {"agree": 1, "disagree": 0}, "mean_difference": 0.175, "mean_absolute_difference_as_percent_of_the_mean_size": 18.3, "mean_absolute_difference_in_changes_between_members_as_percent_of_their_mean_size": 4.3}}}, {"quantity": "the fastest reaction's barrier from the bound molecule, in eV", "methods_and_checks": ["Each member is the first loss from one small, full layer, of a molecule from its better-held half (or of the nearest pairs, for a disulfide). A molecule's going back as it came is left out of the losses by heat. Which sorts were searched depends on what lies near those molecules, such as a proton of the face's, so a difference between members may be their packings' doing. A lower path, or another reaction altogether, may exist. Plane-wave PAW DFT on slabs in the DFT code. Learned potentials proposed the structures, r²SCAN+rVV10 converged them, and any other method is a single point on those. Energies have no zero-point terms. The fastest of the searched reactions is taken for each member, by transition-state theory at 250 °C and 10 Pa, so its sort can change along the series. No rate can exceed the gas's collisions with a site. A star marks what is bound to the surface, and an amorphous face is one small patch, whose sites may not be typical. A product can fall back until its by-product leaves, or until a further step uses it up, which is assumed to take a second. An H atom that splits off an arriving molecule on a metal is assumed not to return. This method's transition states missed our check against measurements: r²SCAN+rVV10 put 18 of 19, mostly of small molecules on silicon and metals, lower against the gas than experiments do, and was off by 0.38 eV on average (76% of their mean size, or 3.7 decades in a rate at 250 °C), and rev-vdW-DF2 by 0.30 eV (59%). A second check judged r²SCAN+rVV10's mean errors by pass marks that we fixed beforehand. Its measurements are mostly of small molecules, and its desorptions mostly of weakly bound ones, near 200 K. The 55 free-energy barriers to desorption from metals were 22% off, mostly too high, which passes, but is no better than guessing one value for all (rev-vdW-DF2 was 30% off, mostly too low, and misses). Without Au and Ag r²SCAN+rVV10's error is 32%, which would miss. The 31 on bare oxides and graphite were 18% off, which passes (rev-vdW-DF2 was 29% off, and misses). The 20 prefactors of desorption were 1.5 decades off, mostly too high, which only just passes, but is no better than guessing one value for all. The 16 free-energy barriers to a first reaction on metals were 26% off, mostly too low, which misses (rev-vdW-DF2 was 26% off, mostly too low, and misses). The 14 free-energy barriers to a layer's decomposition on metals were 51% off, mostly too high, which misses, and is no better than guessing one value for all (rev-vdW-DF2 was 50% off, and misses). The worst was four times too high, in a perfect layer that left its fragments no free site, and 3 more layers gave no value. The 10 chances that a precursor reacts at a collision were 4.2 decades off, too high in 8, which misses, and is no better than guessing one value for all (rev-vdW-DF2 was 4.0 decades off, too high in 8, and misses). About half of those references are our estimates from the dose that saturates a face, whereas the calculation is for its best site. The 12 chances that H₂ or CH₄ reacts at a collision with a metal were 1.6 decades off, too high in 12, which passes (rev-vdW-DF2 was 1.0 decades off, too high in 10, and passes). The 43 full layers' densities were 27% off, which misses. On metals the outcome was right for 42 of 43 molecules that react on heating, and 18 of 27 that leave whole, which misses. Another 5 of its slowest cases hadn't ended. No rate was checked for a precursor of Mo, Ru or Hf, on a native oxide, or for any precursor on a layer. These are calculated steps on ideal slabs, and no forecast of whether or where a film grows, even where the methods agree. A rule that we built on such steps called 22 of 50 published cases of selective deposition rightly (44%), where always saying “no selectivity” gets 25."], "members": [{"member": "H₂ [hydrogen]", "note": "C₂F₃O₂* + H₂ → CF₃COOH + H*. The layer is crowded, in that its weakest molecule gains 0.3 eV less than a lone one in r²SCAN+rVV10. Any one molecule's loss can relieve that, so a fast loss may only thin the layer.", "r²SCAN+rVV10": 1.86, "rev-vdW-DF2": 1.81, "optB88-vdW": 1.97, "HSE06-D3(BJ)": 1.87, "ωB97M-V": 2.1}, {"member": "H₂O [water]", "note": "C₂F₃O₂* + H₂O → CF₃COOH + OH*. Its top has no imaginary vibration among the atoms that were moved, so it's very flat, or needs more of the face to move. Where a top has no imaginary vibration, its softest one is taken as the reaction's. The layer is crowded, in that its weakest molecule gains 0.3 eV less than a lone one in r²SCAN+rVV10. Any one molecule's loss can relieve that, so a fast loss may only thin the layer.", "r²SCAN+rVV10": 0.76, "rev-vdW-DF2": 0.73, "optB88-vdW": 0.74, "HSE06-D3(BJ)": 0.77, "ωB97M-V": 0.81}], "agreement": {"margin": 0.03, "all methods": {"on_each_member's_sign": {"agree": 2, "disagree": 0}, "on_each_pair's_order": {"agree": 1, "disagree": 0}}, "rev-vdW-DF2 against r²SCAN+rVV10": {"on_each_member's_sign": {"agree": 2, "disagree": 0}, "on_each_pair's_order": {"agree": 1, "disagree": 0}, "mean_difference": -0.04, "mean_absolute_difference_as_percent_of_the_mean_size": 3.1, "mean_absolute_difference_in_changes_between_members_as_percent_of_their_mean_size": 1.8}, "optB88-vdW against r²SCAN+rVV10": {"on_each_member's_sign": {"agree": 2, "disagree": 0}, "on_each_pair's_order": {"agree": 1, "disagree": 0}, "mean_difference": 0.045, "mean_absolute_difference_as_percent_of_the_mean_size": 5.0, "mean_absolute_difference_in_changes_between_members_as_percent_of_their_mean_size": 11.8}, "HSE06-D3(BJ) against r²SCAN+rVV10": {"on_each_member's_sign": {"agree": 2, "disagree": 0}, "on_each_pair's_order": {"agree": 1, "disagree": 0}, "mean_difference": 0.01, "mean_absolute_difference_as_percent_of_the_mean_size": 0.8, "mean_absolute_difference_in_changes_between_members_as_percent_of_their_mean_size": 0.0}, "ωB97M-V against r²SCAN+rVV10": {"on_each_member's_sign": {"agree": 2, "disagree": 0}, "on_each_pair's_order": {"agree": 1, "disagree": 0}, "mean_difference": 0.145, "mean_absolute_difference_as_percent_of_the_mean_size": 11.1, "mean_absolute_difference_in_changes_between_members_as_percent_of_their_mean_size": 17.3}}}, {"quantity": "the fastest reaction's effective free-energy barrier G at 250 °C and 10 Pa, in eV, such that its rate for a site is (kT/h) exp(−G/kT)", "methods_and_checks": ["Each member is the first loss from one small, full layer, of a molecule from its better-held half (or of the nearest pairs, for a disulfide). A molecule's going back as it came is left out of the losses by heat. Which sorts were searched depends on what lies near those molecules, such as a proton of the face's, so a difference between members may be their packings' doing. A lower path, or another reaction altogether, may exist. Plane-wave PAW DFT on slabs in the DFT code. Learned potentials proposed the structures, r²SCAN+rVV10 converged them, and any other method is a single point on those. Energies have no zero-point terms. The fastest of the searched reactions is taken for each member, by transition-state theory at 250 °C and 10 Pa, so its sort can change along the series. No rate can exceed the gas's collisions with a site. A star marks what is bound to the surface, and an amorphous face is one small patch, whose sites may not be typical. A product can fall back until its by-product leaves, or until a further step uses it up, which is assumed to take a second. An H atom that splits off an arriving molecule on a metal is assumed not to return. This method's transition states missed our check against measurements: r²SCAN+rVV10 put 18 of 19, mostly of small molecules on silicon and metals, lower against the gas than experiments do, and was off by 0.38 eV on average (76% of their mean size, or 3.7 decades in a rate at 250 °C), and rev-vdW-DF2 by 0.30 eV (59%). A second check judged r²SCAN+rVV10's mean errors by pass marks that we fixed beforehand. Its measurements are mostly of small molecules, and its desorptions mostly of weakly bound ones, near 200 K. The 55 free-energy barriers to desorption from metals were 22% off, mostly too high, which passes, but is no better than guessing one value for all (rev-vdW-DF2 was 30% off, mostly too low, and misses). Without Au and Ag r²SCAN+rVV10's error is 32%, which would miss. The 31 on bare oxides and graphite were 18% off, which passes (rev-vdW-DF2 was 29% off, and misses). The 20 prefactors of desorption were 1.5 decades off, mostly too high, which only just passes, but is no better than guessing one value for all. The 16 free-energy barriers to a first reaction on metals were 26% off, mostly too low, which misses (rev-vdW-DF2 was 26% off, mostly too low, and misses). The 14 free-energy barriers to a layer's decomposition on metals were 51% off, mostly too high, which misses, and is no better than guessing one value for all (rev-vdW-DF2 was 50% off, and misses). The worst was four times too high, in a perfect layer that left its fragments no free site, and 3 more layers gave no value. The 10 chances that a precursor reacts at a collision were 4.2 decades off, too high in 8, which misses, and is no better than guessing one value for all (rev-vdW-DF2 was 4.0 decades off, too high in 8, and misses). About half of those references are our estimates from the dose that saturates a face, whereas the calculation is for its best site. The 12 chances that H₂ or CH₄ reacts at a collision with a metal were 1.6 decades off, too high in 12, which passes (rev-vdW-DF2 was 1.0 decades off, too high in 10, and passes). The 43 full layers' densities were 27% off, which misses. On metals the outcome was right for 42 of 43 molecules that react on heating, and 18 of 27 that leave whole, which misses. Another 5 of its slowest cases hadn't ended. No rate was checked for a precursor of Mo, Ru or Hf, on a native oxide, or for any precursor on a layer. These are calculated steps on ideal slabs, and no forecast of whether or where a film grows, even where the methods agree. A rule that we built on such steps called 22 of 50 published cases of selective deposition rightly (44%), where always saying “no selectivity” gets 25."], "members": [{"member": "H₂ [hydrogen]", "note": "C₂F₃O₂* + H₂ → CF₃COOH + H*. In r²SCAN+rVV10 that rate is 10^-15.8 s⁻¹. The layer is crowded, in that its weakest molecule gains 0.3 eV less than a lone one in r²SCAN+rVV10. Any one molecule's loss can relieve that, so a fast loss may only thin the layer.", "r²SCAN+rVV10": 2.99, "rev-vdW-DF2": 2.93, "optB88-vdW": 3.03, "HSE06-D3(BJ)": 2.98, "ωB97M-V": 3.21}, {"member": "H₂O [water]", "note": "C₂F₃O₂* + H₂O → CF₃COOH + OH*. Its top has no imaginary vibration among the atoms that were moved, so it's very flat, or needs more of the face to move. Where a top has no imaginary vibration, its softest one is taken as the reaction's. In r²SCAN+rVV10 that rate is 10^-2.3 s⁻¹. The layer is crowded, in that its weakest molecule gains 0.3 eV less than a lone one in r²SCAN+rVV10. Any one molecule's loss can relieve that, so a fast loss may only thin the layer.", "r²SCAN+rVV10": 1.6, "rev-vdW-DF2": 1.63, "optB88-vdW": 1.61, "HSE06-D3(BJ)": 1.71, "ωB97M-V": 1.74}], "agreement": {"margin": 0.05, "all methods": {"on_each_member's_sign": {"agree": 2, "disagree": 0}, "on_each_pair's_order": {"agree": 1, "disagree": 0}}, "rev-vdW-DF2 against r²SCAN+rVV10": {"on_each_member's_sign": {"agree": 2, "disagree": 0}, "on_each_pair's_order": {"agree": 1, "disagree": 0}, "mean_difference": -0.015, "mean_absolute_difference_as_percent_of_the_mean_size": 2.0, "mean_absolute_difference_in_changes_between_members_as_percent_of_their_mean_size": 6.5}, "optB88-vdW against r²SCAN+rVV10": {"on_each_member's_sign": {"agree": 2, "disagree": 0}, "on_each_pair's_order": {"agree": 1, "disagree": 0}, "mean_difference": 0.025, "mean_absolute_difference_as_percent_of_the_mean_size": 1.1, "mean_absolute_difference_in_changes_between_members_as_percent_of_their_mean_size": 2.2}, "HSE06-D3(BJ) against r²SCAN+rVV10": {"on_each_member's_sign": {"agree": 2, "disagree": 0}, "on_each_pair's_order": {"agree": 1, "disagree": 0}, "mean_difference": 0.05, "mean_absolute_difference_as_percent_of_the_mean_size": 2.6, "mean_absolute_difference_in_changes_between_members_as_percent_of_their_mean_size": 8.6}, "ωB97M-V against r²SCAN+rVV10": {"on_each_member's_sign": {"agree": 2, "disagree": 0}, "on_each_pair's_order": {"agree": 1, "disagree": 0}, "mean_difference": 0.18, "mean_absolute_difference_as_percent_of_the_mean_size": 7.8, "mean_absolute_difference_in_changes_between_members_as_percent_of_their_mean_size": 5.8}}}]}